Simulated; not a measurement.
{"formula": "C3H10Cu2N14", "space_group": "P-1", "property": "relaxed structure and formation energy", "method": {"name": "r²SCAN+rVV10", "program": "dft", "known_error": "On molecular and organic crystals with hydrogen in our tests, none with a Hubbard U, it put 14 formation energies 0.1 eV per atom below their measured enthalpies, and made volumes 5% too small, on average. Its competing phases and elements may have used any of our builds. Put on one zero, their energies agreed within 0.13 meV per atom in nine of ten, but about one magnetic run in fifty ended in another state."}, "notes": ["The hull is built from a list of measured and predicted phases of these elements, in the same method. Most of those were relaxed by a learned potential and then loosely by DFT, which in a few left the potential's cell as it was.", "In our tests the cohesive energies of 22 transition metals missed by 0.4 eV per atom on average, and a compound carries its elements' errors in proportion.", "The formation energy leaves out zero-point energy, which matters with so much hydrogen, and in our tests those of compounds rich in N–H bonds lay 0.06 to 0.19 eV per atom below their measured enthalpies.", "An organic compound can lie far above the hull and still keep, since its bonds change only over high barriers.", "The groups are judged by their atoms' distances, and leave out bonds to metals.", "A label such as Cu1 counts that element's sites, in the structure's order.", "The formation energy is relative to fcc Cu, graphite, N₂ molecules and H₂ molecules.", "Our list of phases has no other structure of this formula, so none was compared.", "r²SCAN makes azides too stable beside N₂. In our tests without dispersion, 11 metal azides all came out below their measured formation enthalpies (Gray and Waddington, 1956, Proc. R. Soc. Lond. A 235, 106), by 0.5 to 1.1 eV for each N₃ group. So an azide can seem stable though the real one would release energy by giving off N₂.", "Its gap is called direct or indirect in the zone of the magnetic cell, which is twice as large as the crystal's primitive cell and folds its bands.", "Without a U, the gap in r²SCAN+rVV10 of a compound with moments on an open d shell can be several times too narrow.", "r²SCAN+rVV10 can choose the wrong magnetic order, or give one to a crystal that really has none."], "values": {"formation_energy_eV_per_atom": 0.16, "energy_above_hull_meV_per_atom": 357, "cohesive_energy_eV_per_atom": 4.04, "band_gap_eV": 1.02, "gap_is_direct": true, "least_direct_gap_eV": 1.02, "density_g_per_cm3": 2.12, "volume_Å3_per_atom": 9.96, "magnetic_order": "antiferromagnetic", "kind_of_order_is_decided_in_this_method": true, "net_moment_μB_per_formula_unit": 0.0, "covalent_groups_of_non_metals_per_formula_unit": {"C3H10N2": 1, "N3": 4}, "dimensions_of_bonding": 1, "is_polar": false, "nearest_neighbours_Å": {"N–H": 1.02, "C–H": 1.09, "N–N": 1.14, "Cu–N": 1.94}, "neighbours": {"Cu1": "5 N (4 at 1.94 to 2.07 and 1 at 2.36 Å) [distorted CuN₅ square pyramid; 3 more N at 2.77 to 2.84 Å]", "Cu2": "5 N at 1.98 to 2.27 Å [CuN₅ square pyramid; 3 more N at 2.87 to 2.93 Å]", "C1 and C3": "2 H at 1.09 Å (108 to 109° apart), 1 N at 1.48 Å and 1 C at 1.51 Å (N–C–C 108 to 109°)", "C2": "3 H at 1.09 Å and 1 N at 1.47 Å", "N1": "1 N at 1.21 Å and 3 Cu (1 at 2.04, 1 at 2.07 and 1 at 2.36 Å)", "N2": "2 H at 1.02 Å (106° apart), 1 C at 1.48 Å and 1 Cu at 2.00 Å (C–N–Cu 109°)", "N3 and N7": "1 N at 1.19 to 1.20 Å and 1 Cu at 1.94 to 1.98 Å (N–N–Cu 120 to 122°)", "N4, N6, N11 and N12": "2 N at 1.14 to 1.21 Å (176 to 179° apart)", "N5, N9 and N13": "1 N at 1.14 to 1.16 Å", "N8": "1 N at 1.21 Å and 2 Cu at 1.98 Å", "N10": "1 H at 1.02 Å, 2 C at 1.47 and 1.48 Å (C–N–C 113°) and 1 Cu at 2.01 Å", "N14": "1 N at 1.16 Å and 1 Cu at 2.27 Å (N–N–Cu 131°)", "H1 and H5": "1 N at 1.02 Å, facing 1 N at 2.22 to 2.25 Å (N–H···N 156 to 158°)", "H2, H3, H4, H6, H7, H8 and H9": "1 C at 1.09 Å", "H10": "1 N at 1.02 Å, facing 1 N at 2.00 Å (N–H···N 168°)"}, "shortest_distances_of_other_pairs_Å": {"Cu–Cu": 3.08}, "lowest_mixture_of_other_formulas": [{"formula": "C3H6N6", "space_group": "P2_1/c", "share_of_atoms": 0.517, "formation_energy_eV_per_atom": -0.23}, {"formula": "N2", "space_group": "P4_2/mnm", "share_of_atoms": 0.23, "formation_energy_eV_per_atom": -0.047, "structure_is_from": "the Materials Project"}, {"formula": "NH3", "space_group": "P2_13", "share_of_atoms": 0.184, "formation_energy_eV_per_atom": -0.365, "structure_is_from": "the Materials Project"}, {"formula": "Cu", "share_of_atoms": 0.069}], "energy_above_that_mixture_meV_per_atom": 357}, "measured": ["Measured at an unlisted temperature: a = 7.628 Å, b = 8.248 Å, c = 9.905 Å, α = 92.25°, β = 91.95° and γ = 98.56° (Mukherjee et al., Dalton transactions, 2012; COD 7017664). The relaxed volume is 6.1% smaller. In the measured cell, the relaxed fractional coordinates put every atom but H within 0.22 Å of its measured place, and every H within 0.27 Å. A measured place of H is often rough, above all where it was found with X-rays, which hardly see H and put it too near the atom that it is bonded to.", "Measured: volume 10.61 Å³/atom (293 K, diffraction)."], "structure": {"cell": {"a": 7.387, "b": 8.107, "c": 9.778, "alpha": 91.55, "beta": 92.94, "gamma": 98.61}, "sites": [["Cu", "2i", 0.1951, 0.4273, 0.4731], ["Cu", "2i", 0.22, 0.7188, 0.6847], ["C", "2i", 0.1185, 0.9838, 0.8461], ["C", "2i", 0.1853, 0.6461, 0.9748], ["C", "2i", 0.2902, 0.936, 0.9152], ["N", "2i", 0.1168, 0.6612, 0.4891], ["N", "2i", 0.1126, 0.9306, 0.6998], ["N", "2i", 0.1543, 0.4283, 0.2754], ["N", "2i", 0.1515, 0.7554, 0.3964], ["N", "2i", 0.1804, 0.8416, 0.3071], ["N", "2i", 0.2336, 0.3495, 0.2], ["N", "2i", 0.2577, 0.1991, 0.4818], ["N", "2i", 0.299, 0.4975, 0.6599], ["N", "2i", 0.3035, 0.2753, 0.1205], ["N", "2i", 0.2965, 0.7573, 0.8844], ["N", "2i", 0.3706, 0.4104, 0.738], ["N", "2i", 0.3937, 0.1663, 0.433], ["N", "2i", 0.4393, 0.3261, 0.8097], ["N", "2i", 0.4778, 0.8738, 0.6127], ["H", "2i", -0.0178, 0.9178, 0.6568], ["H", "2i", -0.0049, 0.9203, 0.8897], ["H", "2i", 0.0437, 0.6688, 0.9661], ["H", "2i", 0.1187, 0.1181, 0.8588], ["H", "2i", 0.19, 0.0182, 0.6452], ["H", "2i", 0.1897, 0.5167, 0.944], ["H", "2i", 0.2374, 0.6681, 0.0813], ["H", "2i", 0.2945, 0.9615, 0.0258], ["H", "2i", 0.4103, 0.0081, 0.8734], ["H", "2i", 0.43, 0.7372, 0.8955]], "relaxed_in": "r²SCAN+rVV10", "before_relaxation": {"source": "a measured one from the Crystallography Open Database", "space_group": "P-1", "cell": {"a": 7.628, "b": 8.248, "c": 9.905, "alpha": 92.25, "beta": 91.95, "gamma": 98.56}, "sites": [["Cu", "2i", 0.1894, 0.4262, 0.4688], ["Cu", "2i", 0.2154, 0.7159, 0.681], ["C", "2i", 0.1308, 0.9844, 0.8396], ["C", "2i", 0.2011, 0.6519, 0.9722], ["C", "2i", 0.2931, 0.9363, 0.9052], ["N", "2i", 0.1232, 0.6563, 0.4884], ["N", "2i", 0.1231, 0.9295, 0.6957], ["N", "2i", 0.1404, 0.4176, 0.2729], ["N", "2i", 0.1487, 0.7502, 0.3938], ["N", "2i", 0.1682, 0.8333, 0.3061], ["N", "2i", 0.223, 0.3451, 0.1982], ["N", "2i", 0.2487, 0.2013, 0.4787], ["N", "2i", 0.2837, 0.4934, 0.6558], ["N", "2i", 0.2959, 0.2761, 0.12], ["N", "2i", 0.2991, 0.76, 0.8762], ["N", "2i", 0.3652, 0.413, 0.7247], ["N", "2i", 0.3838, 0.1706, 0.4325], ["N", "2i", 0.4406, 0.3344, 0.7889], ["N", "2i", 0.4908, 0.8673, 0.6101], ["H", "2i", 0.0105, 0.9173, 0.6623], ["H", "2i", 0.0259, 0.9335, 0.8832], ["H", "2i", 0.0786, 0.6668, 0.9689], ["H", "2i", 0.1353, 0.1025, 0.8478], ["H", "2i", 0.1894, 0.0046, 0.6479], ["H", "2i", 0.21, 0.5396, 0.9482], ["H", "2i", 0.2508, 0.679, 0.062], ["H", "2i", 0.2926, 0.9579, 0.0022], ["H", "2i", 0.3978, 0.0013, 0.8716], ["H", "2i", 0.4148, 0.7448, 0.8825]]}}, "notes_on_the_results": {"notes": ["DFT reaches this structure both by itself and after a learned potential has taken the relaxation's first steps. No distortion of lower symmetry was looked for, except any that an order of spins or orbitals brings, so the crystal may be unstable against one.", "Its volume ends 6% smaller than in the measured structure from which it began. The calculation leaves out thermal and zero-point expansion.", "Through its 5 N, Cu1 shares edges with 2 Cu, and a corner with 1 Cu (Cu–N–Cu 101°). Through its 5 N, Cu2 shares an edge with 1 Cu, and a corner with 1 Cu (Cu–N–Cu 101°). That count leaves out C.", "The strongest bonds, judged by their lengths, form chains, and the shortest contact between those is N–H at 2.22 Å. Between atoms other than H it is N–N at 3.04 Å.", "The relaxed crystal is itself among the listed phases, and the Materials Project or the COD lists a sample in its space group."]}, "run_times": {"relaxation_and_ground_state": ["The learned potential PET-MAD, first guess at the structure, which DFT may not use (58 atoms): 36 s on 4 vCPUs (AMD EPYC).", "r²SCAN+rVV10 single point, 44 runs: from 10 s (58 atoms, 24 k-points, light settings) to 91 s (58 atoms, 96 k-points, spin-polarised) on 16 vCPUs (AMD EPYC), summing to 17 min.", "r²SCAN+rVV10 relaxation, 10 runs (spin-polarised): from 20 s (58 atoms, 18 k-points, 2 steps) to 2.0 min (116 atoms, 12 k-points, 11 steps) on 16 vCPUs (AMD EPYC), summing to 13 min.", "r²SCAN+rVV10 single point with band energies, 2 runs (116 atoms, 48 k-points, spin-polarised): 2.1 min (bands at 29 k-points) and 3.2 min (bands at 76 k-points) on 16 vCPUs (AMD EPYC).", "Together these used 9.5 vCPU-hours."]}}